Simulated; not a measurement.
{"formula": "La3Y4Te8", "space_group": "C2/m", "property": "relaxed structure and formation energy", "method": {"name": "r²SCAN+rVV10", "program": "dft"}, "notes": ["A learned potential took the relaxation's first steps, and DFT finished it. No distortion of lower symmetry was looked for, except any that an order of spins or orbitals brings, so the crystal may be unstable against one.", "The values with spin–orbit coupling rest on a further run, with no atom moved. All the others leave it out.", "The hull is built from a list of measured and predicted phases of these elements, in the same method. Most of those were relaxed by a learned potential and then loosely by DFT, which in a few left the potential's cell as it was.", "In our tests the cohesive energies of 22 transition metals missed by 0.4 eV per atom on average, and a compound carries its elements' errors in proportion.", "The states at the Fermi level are averaged over about 0.1 eV.", "A label such as La1 counts that element's sites, in the structure's order.", "The formation energy is relative to double hcp La, hcp Y (ferromagnetic in r²SCAN+rVV10, unlike the real metal; the moments lower that metal by about 40 meV per Y atom) and trigonal Te.", "Our list of phases has no other structure of this formula, so none was compared."], "structure": {"cell": {"a": 12.545, "b": 12.557, "c": 8.833, "beta": 134.66}, "sites": [["La", "2a", 0, 0, 0], ["La", "4e", 0.25, 0.25, 0], ["Y", "2b", 0, 0.5, 0], ["Y", "2d", 0, 0.5, 0.5], ["Y", "4f", 0.25, 0.25, 0.5], ["Te", "4g", 0, 0.2555, 0], ["Te", "4h", 0, 0.2497, 0.5], ["Te", "4i", 0.2544, 0, 0.5106], ["Te", "4i", 0.2563, 0, 0.0014]], "relaxed_in": "r²SCAN+rVV10", "before_relaxation": {"source": "a calculated one from the Alexandria database", "space_group": "C2/m", "cell": {"a": 12.598, "b": 12.611, "c": 8.874, "beta": 134.68}, "sites": [["La", "2a", 0, 0, 0], ["La", "4e", 0.25, 0.25, 0], ["Y", "2b", 0, 0.5, 0], ["Y", "2d", 0, 0.5, 0.5], ["Y", "4f", 0.25, 0.25, 0.5], ["Te", "4g", 0, 0.2551, 0], ["Te", "4h", 0, 0.2497, 0.5], ["Te", "4i", 0.254, 0, 0.51], ["Te", "4i", 0.2556, 0, 0.0006]]}}, "values": {"formation_energy_eV_per_atom": -1.712, "energy_above_hull_meV_per_atom": 28, "cohesive_energy_eV_per_atom": 5.05, "band_gap_eV": 0.0, "states_at_fermi_level_per_eV_per_atom": 0.5, "unenhanced_sommerfeld_coefficient_mJ_per_K2_per_mol_of_atoms": 1.18, "density_g_per_cm3": 6.02, "volume_Å3_per_atom": 32.99, "magnetic_order": "none", "formation_energy_with_spin_orbit_eV_per_atom": -1.704, "band_gap_with_spin_orbit_eV": 0.0, "states_at_fermi_level_with_spin_orbit_per_eV_per_atom": 0.5, "dimensions_of_bonding": 3, "is_polar": false, "nearest_neighbours_Å": {"Y–Te": 3.07, "La–Te": 3.14}, "neighbours": {"La1": "6 Te at 3.21 Å [LaTe₆ octahedron]", "La2": "6 Te at 3.14 Å [LaTe₆ octahedron]", "Y1": "6 Te (4 at 3.07 and 2 at 3.08 Å) [YTe₆ octahedron]", "Y2 and Y3": "6 Te at 3.13 to 3.15 Å [YTe₆ octahedron]", "Te1": "3 Y (1 at 3.07 and 2 at 3.14 Å) and 3 La (2 at 3.14 and 1 at 3.21 Å)", "Te2": "3 Y at 3.14 Å and 2 La at 3.14 Å", "Te3": "4 Y (1 at 3.08, 2 at 3.14 and 1 at 3.15 Å) and 1 La at 3.21 Å", "Te4": "2 Y at 3.07 and 3.13 Å and 3 La (2 at 3.14 and 1 at 3.21 Å)"}, "lowest_mixture_of_other_formulas": [{"formula": "Y5Te6", "space_group": "C2/m", "share_of_atoms": 0.587, "formation_energy_eV_per_atom": -1.663, "structure_is_from": "Alexandria"}, {"formula": "LaTe", "space_group": "Fm-3m", "share_of_atoms": 0.347, "formation_energy_eV_per_atom": -1.842, "structure_is_from": "the Materials Project"}, {"formula": "La2Te3", "space_group": "Pnma", "share_of_atoms": 0.067, "formation_energy_eV_per_atom": -1.885, "structure_is_by_analogy": true}], "energy_above_that_mixture_meV_per_atom": 28}, "notes_on_the_results": {"notes": ["Through its 6 Te, La1 shares edges with 4 La and 6 Y, and corners with 6 Y. Through its 6 Te, La2 shares edges with 2 La and 8 Y, and corners with 6 La (La–Te–La 177 to 180°). Through its 6 Te, Y1 shares edges with 4 La and 6 Y, and corners with 6 La. Through its 6 Te, Y2 shares edges with 6 La and 6 Y. Through its 6 Te, Y3 shares edges with 6 La and 4 Y, and corners with 6 Y (Y–Te–Y 177 to 180°).", "The relaxed crystal is itself among the listed phases, one from Alexandria.", "No lower state came from starting with parallel or opposed spins."], "on_the_method": {"known_error": "On compounds with a large volume per atom in our tests, it missed measured formation enthalpies by 0.06 eV per atom and volumes by 1.7% on average. Its competing phases and elements may have used any of our builds. Put on one zero, their energies agreed within 0.13 meV per atom in nine of ten, but about one magnetic run in fifty ended in another state."}}, "run_times": {"relaxation_and_ground_state": ["The learned potential PET-MAD, first guess at the structure, which DFT may not use (15 atoms): 18 s on 4 vCPUs (AMD EPYC).", "r²SCAN+rVV10 single point, 11 runs (15 atoms): from 10 s (4×4×4 k-mesh, light settings) to 30 s (4×4×4 k-mesh, spin-polarised, light settings) on 16 vCPUs, summing to 3.4 min.", "r²SCAN+rVV10 relaxation (15 atoms, 75 k-points, 5 steps): 15 s on 16 vCPUs (AMD EPYC).", "r²SCAN+rVV10 single point with band energies (15 atoms, 5×5×5 k-mesh, bands at 148 k-points): 34 s on 16 vCPUs (AMD EPYC).", "r²SCAN+rVV10 single point with density of states (15 atoms, 48 k-points, 384-point k-mesh for the density of states): 12 s on 16 vCPUs (AMD EPYC).", "r²SCAN+rVV10+SOC single point with density of states (15 atoms, 48 k-points, 384-point k-mesh for the density of states): 61 s on 16 vCPUs (AMD EPYC).", "Together these used 88 vCPU-minutes."]}}